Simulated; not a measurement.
{"formula": "Na3LiCe2O6", "space_group": "C2/m", "property": "band gap", "method": {"name": "HSE06, without phonons or spin–orbit coupling, but for the values that name the coupling", "program": "dft", "known_error": "In our three tests on gaps that end in an empty f level, HSE06 without spin–orbit coupling lay 0 to 1.1 eV above the measured optical gap."}, "notes": ["Coordinates of k are in the reciprocal axes of the conventional cell."], "structure": {"cell": {"a": 5.924, "b": 10.239, "c": 5.782, "beta": 109.83}, "sites": [["Na", "2a", 0, 0, 0], ["Na", "4g", 0, 0.3456, 0], ["Li", "2d", 0, 0.5, 0.5], ["Ce", "4h", 0, 0.1674, 0.5], ["O", "4i", 0.222, 0, 0.7193], ["O", "8j", 0.2481, 0.3245, 0.7171]], "relaxed_in": "r²SCAN", "starting_structure": "a calculated one from the Alexandria database"}, "values": {"band_gap_eV": 4.32, "gap_type": "direct", "valence_top_at": "zone-boundary point k = (0, 0, 0.5)", "conduction_bottom_at": "zone-boundary point k = (0, 0, 0.5)", "least_direct_gap_eV": 4.32, "band_gap_with_spin_orbit_eV": 4.24}, "ground_state": {"method": "r²SCAN", "program": "dft", "energy_above_hull_meV_per_atom": 40, "band_gap_eV": 2.6, "magnetic_order": "none"}, "notes_on_the_results": {"notes": ["The gap with spin–orbit coupling is HSE06's, less the 0.08 eV that the coupling takes from the gap in r²SCAN on this structure."]}, "run_times": {"this_property": ["HSE06 single point with band energies (12 atoms, 4×4×4 k-mesh, bands at 4 k-points): 80 s on 16 vCPUs (Intel Xeon).", "r²SCAN+SOC single point with band energies (12 atoms, 4×4×4 k-mesh, with a search for the band edges over many further k-points): 12 s on 16 vCPUs (Intel Xeon).", "Together these used 25 vCPU-minutes.", "Of these, the runs added for a study of the band edges with spin–orbit coupling (methods run: r²SCAN+SOC) used 3.2 vCPU-minutes.", "A calculation may also rest on runs that weren't added for it."]}}